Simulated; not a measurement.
{"material": "amorphous Si₅₈La₂₄Al₁₈ oxide", "family": "silicate, aluminate and oxynitride glasses", "design": {"Al": 18, "Mg": 0, "Sr": 0, "La": 24, "Y": 0, "Sc": 0, "Ta": 0, "Ti": 0, "nitrogen": 0}, "nominal_atomic_percent": {"Si": 20.79, "La": 8.6, "Al": 6.45, "O": 64.16}, "method": "A learned potential (a NEP fitted to r²SCAN) cooled 16 melts of about 399 atoms from 3780 K at 7 K/ps in LAMMPS. Anions were kept from pairing in the melts, and any percentage of N in the name is of the anions. The densities and neighbours are the potential's, at 300 K, over the 16 that stayed amorphous. The mean coordination counts the anions around a cation, which lie within 2.4 Å of Al, 3.2 Å of La and 2.1 Å of Si. The neighbours are counted in the same way. The rest are means over small cells, which the potential quenched faster. r²SCAN in the DFT code relaxed the atoms without spin, in a cell whose volume the potential had set, and HSE06 was run on the result. A gap lies between a cell's highest filled and lowest empty levels at Γ, so tail and defect states count. The formation energy is from the elements' crystals and O₂ and N₂ molecules, with no correction. The quench is many orders of magnitude faster than any real melt's, and the glass has no hydrogen or pores, so a deposited film may be denser or lighter. This composition may crystallise or unmix when it is really melted.", "check_against_measurements": {"summary": "This method's density was compared with 56 measurements on bulk silicate, aluminate and oxynitride glasses, of which 23 were new after the potential's last refit. It was 4% low on average and 11% low at worst, in the only glass with Ta, and a change between two glasses was off by 3.7% (root mean square). Only one glass had Ti, and every one with nitrogen also had Mg, Sr, Sc, Y or La. The number density is the same quantity over the known mean mass, so it has the same errors. No deposited film was compared, and nor was any gap, formation energy or coordination number.", "properties": {"density": {"bar": "met", "least_change_taken_as_resolved": "8%"}, "number density": {"bar": "met", "least_change_taken_as_resolved": "8%"}}}, "density_g_per_cm3": {"mean": 3.378, "standard_error": 0.01}, "atoms_per_nm3": {"mean": 68.326, "standard_error": 0.179}, "mean_coordination": {"mean": 4.74, "standard_error": 0.011}, "formation_energy_ev_per_atom": {"mean": -3.157, "standard_error": 0.007}, "r2scan_gap_ev": {"mean": 4.441, "standard_error": 0.053}, "hse06_gap_ev": {"mean": 5.777, "standard_error": 0.067}, "each_glass_density_g_per_cm3": [3.362, 3.319, 3.408, 3.373, 3.347, 3.416, 3.424, 3.378, 3.424, 3.441, 3.37, 3.385, 3.312, 3.358, 3.324, 3.404], "neighbours": {"Al": {"O": {"number": 4.097, "distance_angstrom": 1.776}}, "La": {"O": {"number": 7.009, "distance_angstrom": 2.583}}, "Si": {"O": {"number": 4.003, "distance_angstrom": 1.631}}}, "small_cells": {"asked": 6, "relaxed": 6, "with_hse06": 6, "whose_relaxation_ended_early": 0, "with_crystalline_order": 0}, "run_times": ["a learned potential's quench at 7 K/ps in LAMMPS, 4 melts to a run, 4 runs (399 atoms): 4,642 to 4,747 s each on 4 vCPUs (Intel Xeon).", "a learned potential's quench of 6 small cells in LAMMPS (81 atoms): 253 s on 4 vCPUs (Intel Xeon).", "r²SCAN relaxation, 6 runs (78 to 81 atoms): 21 to 80 s each on 16 vCPUs (AMD EPYC, Intel Xeon).", "r²SCAN single point, 6 runs (78 to 81 atoms): 6 to 12 s each on 16 vCPUs (AMD EPYC, Intel Xeon).", "HSE06 single point, 6 runs (78 to 81 atoms): 12 to 26 s each on 16 vCPUs (AMD EPYC, Intel Xeon)."]}